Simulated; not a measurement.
{"formula": "PtS4F", "space_group": "P-1", "property": "spin–orbit splittings at the band edges", "method": {"name": "r²SCAN with spin–orbit coupling", "program": "dft", "known_error": "In our tests on 11 semiconductors with no atom heavier than tellurium, r²SCAN's split-off energies were typically 5% under the measured ones (in Carrier and Wei, arXiv:cond-mat/0403409), while its gaps are usually too narrow, and its spin splittings have had only one test against measurement (Sakano et al., arXiv:1205.3005)."}, "notes": ["The bands, and so the gap, were made self-consistent with spin–orbit coupling, with no atom moved.", "The crystal has an inversion, which with time reversal keeps every level twofold, so no band's spins are split.", "Coordinates of k are in the reciprocal axes of the conventional cell.", "The remaining notes are on the crystal's structure and ground state.", "In our tests on compounds of Rh, Ir, Pd, Pt or Au with oxygen or a halogen, the gap in r²SCAN+rVV10 was typically 30 to 50% narrower than HSE06's, which may itself be too wide."], "values": {"r²SCAN_gap_without_the_coupling_eV": 1.88, "r²SCAN_gap_with_the_coupling_eV": 1.86, "valence_top_at": "zone-boundary point k = (0.5, 0, 0)", "conduction_bottom_at": "near k = (0.28, −0.44, 0.33)", "valence_spin_splitting_meV": 0, "valence_spin_splitting_coefficient_α_eV_Å": 0, "conduction_spin_splitting_meV": 0, "conduction_spin_splitting_coefficient_α_eV_Å": 0}, "structure": {"cell": {"a": 5.409, "b": 5.529, "c": 9.307, "alpha": 106.23, "beta": 103.36, "gamma": 90.81}, "sites": [["Pt", "1a", 0, 0, 0], ["Pt", "1e", 0.5, 0.5, 0], ["S", "2i", 0.0752, 0.3518, 0.9261], ["S", "2i", 0.1735, 0.143, 0.5576], ["S", "2i", 0.3179, 0.1924, 0.3957], ["S", "2i", 0.3632, 0.851, 0.9258], ["F", "2i", 0.1702, 0.4228, 0.339]], "relaxed_in": "r²SCAN+rVV10", "starting_structure": "a calculated one from the Alexandria database"}, "ground_state": {"method": "r²SCAN+rVV10", "program": "dft", "energy_above_hull_meV_per_atom": 142, "magnetic_order": "none"}, "notes_on_the_results": {"notes": ["Without the coupling, neither edge is a threefold level that lies clear of the other bands, so no split-off energy is given."]}, "run_times": {"this_property": ["r²SCAN single point (12 atoms, 48 k-points): 10 s on 4 vCPUs (AMD EPYC).", "r²SCAN single point (12 atoms, 168 k-points): 10 s on 16 vCPUs (AMD EPYC).", "r²SCAN single point with band energies, 2 runs (12 atoms, 48 k-points): 7 s (bands at 59 k-points) and 9 s (bands at 154 k-points) on 16 vCPUs (AMD EPYC).", "r²SCAN single point with band energies (12 atoms, 48 k-points, bands at 30 k-points): 16 s on 4 vCPUs (AMD EPYC).", "r²SCAN+SOC single point with band energies (12 atoms, 48 k-points, with a search for the band edges over many further k-points): 13 s on 16 vCPUs (AMD EPYC).", "Together these used 12 vCPU-minutes."]}}